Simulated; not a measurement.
{"formula": "Cs2RbPuCl6", "space_group": "P2_1/c", "property": "refractive index and optical absorption", "method": {"name": "r²SCAN+rVV10 by independent particles, moved to HSE06's gap, without excitons, local fields, phonons or spin–orbit coupling", "program": "dft", "known_error": "We have no test on magnets, and in our tests on 54 other crystals with direct gaps over 1.2 eV, it missed the refractive index measured below the gap by 3% on average."}, "notes": ["Spin–orbit coupling, which is left out, splits a partly filled f shell, and may change the gap and this spectrum markedly.", "The onsets share the error of HSE06's gap. We have no test on such magnets, and in our tests on four magnetic dioxides of actinides HSE06 missed the measured gap by 0.3 eV on average.", "Coordinates of k are in the reciprocal axes of the conventional cell.", "The remaining notes are on the crystal's structure and ground state.", "A partly filled 5f shell has several states in r²SCAN, and a calculation can end in one that is up to 0.1 eV per atom above the lowest, with another gap and another ranking of the magnetic orders.", "r²SCAN puts the filled 5f levels of plutonium too high and the empty ones too low, so the real gap may be much wider than r²SCAN's, as it was by 1.5 to 2 eV in our tests of three dioxides.", "With spin–orbit coupling a gap in r²SCAN+rVV10 is usually too narrow, so it needn't be nearer the real one than the gap without.", "r²SCAN+rVV10 can choose the wrong magnetic order, or give one to a crystal that really has none."], "caution": "Some of these results are doubtful; see the notes after them.", "values": {"refractive_index_at_long_wavelengths": 1.57, "electronic_permittivity": 2.48, "refractive_index_at_589_nm": 1.59, "birefringence_at_long_wavelengths": 0.009, "birefringence_at_589_nm": 0.01, "abbe_number": 58, "onset_of_direct_absorption_at_1_per_μm_eV": 6.04, "onset_above_band_gap_eV": 2.29, "onset_of_direct_absorption_at_10_per_μm_eV": 6.31, "direct_absorption_at_589_nm_per_μm": 0, "efficiency_of_an_ideal_solar_cell_0.5_μm_thick_by_direct_absorption_percent": 0.0}, "structure": {"cell": {"a": 7.632, "b": 8.347, "c": 13.798, "beta": 124.23}, "sites": [["Cs", "4e", 0.2787, 0.0723, 0.7515], ["Rb", "2a", 0, 0, 0], ["Pu", "2d", 0.5, 0, 0.5], ["Cl", "4e", 0.1818, 0.0264, 0.268], ["Cl", "4e", 0.2464, 0.6721, 0.0409], ["Cl", "4e", 0.38, 0.2206, 0.0476]], "relaxed_in": "r²SCAN+rVV10", "starting_structure": "a calculated one from the Alexandria database"}, "ground_state": {"method": "r²SCAN+rVV10", "program": "dft", "energy_above_hull_meV_per_atom": 23, "magnetic_order": "ferromagnetic", "kind_of_order_is_decided_in_this_method": false}, "notes_on_the_results": {"notes": ["Every transition is moved up by 2.62 eV, which makes the least direct gap 3.77 eV, as in HSE06. The band gap in HSE06 is 3.75 eV, and without phonons nothing is absorbed between the two.", "The transition across r²SCAN+rVV10's least direct gap, at the zone-boundary point k = (0, 0.5, 0.5), is forbidden or nearly so: its Kane energy 2|p|²/m is under 0.01 eV. No transition at that point up to 3.0 eV higher has a mean Kane energy of 1 eV.", "Direct absorption that is under 1 per μm, but can still matter in a thick piece, begins at the least direct gap of 3.77 eV.", "The polarisations' onsets lie close together: their spread, from where one reaches 1 per μm to where all do, is 0.04 eV.", "Up to 11 eV, the mean ε₂, smoothed by 0.1 eV, has peaks of 0.86 at 6.6 eV, 0.88 at 8.3 eV, 2.7 at 9.4 eV and 2.8 at 10.3 eV.", "The shift exceeds the gap that it corrects, so the strength of the absorption near the edge is uncertain. Where that absorption is strong, the index is uncertain too, even at long wavelengths. In a magnet one shift for all transitions is crude, and those within an ion's own shell, which colour many such crystals, are missing. With Pu, spin–orbit coupling could lower the edge by anything from almost nothing to about 1.2 eV, and no value from this spectrum is corrected for that. If p, d or f levels of Pu form a band edge, spin–orbit coupling mixes them, which can brighten a weak or forbidden transition, though not one that parity forbids. r²SCAN+rVV10 misplaces the f levels of Pu, so the transitions from or to them are unreliable.", "The remaining notes are on the crystal's structure and ground state.", "The ground state's moments on plutonium are the spins alone, without the orbital moments that spin–orbit coupling brings. The real moments on plutonium, and their order, may be quite different, or they may vanish.", "The magnetic order is undecided, since the lowest states are too close to rank with confidence."]}, "run_times": {"this_property": ["HSE06 single point with band energies, 2 runs (20 atoms, 12 k-points, bands at 6 k-points, spin-polarised): 5.3 to 11 min each on 32 vCPUs.", "PBEsol+U single point, 2 runs (20 atoms, 4 k-points, spin-polarised): 29 s to 3.0 min each on 4 vCPUs (Intel Xeon).", "PBEsol+U search for the lowest filling of the orbitals (20 atoms, 4 k-points, spin-polarised, light settings): 3.6 min on 4 vCPUs (Intel Xeon).", "r²SCAN+rVV10 single point with independent-particle optics, 2 runs (20 atoms, 64 k-points, spin-polarised): 12 min (1 k-point for the optics, 58 empty bands) and 29 min (147 empty bands, k·p interpolation between the k-points) on 16 vCPUs.", "Together these used 20 vCPU-hours."]}}